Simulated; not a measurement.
{"formula": "Rb2PbO3", "space_group": "Pnma", "property": "elastic stiffness", "method": {"name": "r²SCAN, from the stresses under strains of about 1% with the atoms relaxed, at 0 K", "program": "dft", "known_error": "In our tests of r²SCAN on semiconductors and insulators without moments, the bulk modulus was typically 6% from the measured one (167 crystals), and the shear modulus 4%, mostly too high (57)."}, "notes": ["The constants are the independent ones, in Voigt's notation, with x along a and y in the plane of a and b.", "The first three moduli are a polycrystal's, as Hill's means of Reuss's and Voigt's bounds, and they give the sound speeds and the Debye temperature. The hydrostatic bulk modulus is a single crystal's, in the limit of zero pressure. The minimum conductivity is Cahill's estimate of what vibrations alone would carry in the same solid fully disordered, at high temperature, and isn't the crystal's.", "An elastically stable crystal can still have unstable vibrations.", "The values leave out spin–orbit coupling.", "The remaining notes are on the crystal's structure and ground state.", "The gap in r²SCAN is typically 20 to 30% too narrow, by our tests."], "structure": {"cell": {"a": 6.061, "b": 10.911, "c": 7.392}, "sites": [["Rb", "8d", 0.2346, 0.087, 0.1076], ["Pb", "4c", 0.2657, 0.25, 0.6571], ["O", "4c", 0.3376, 0.25, 0.3885], ["O", "8d", 0.0068, 0.1201, 0.7289]], "relaxed_in": "r²SCAN", "starting_structure": "a measured one from the Crystallography Open Database"}, "values": {"bulk_modulus_GPa": 43.7, "shear_modulus_GPa": 18.2, "young_modulus_GPa": 48.0, "poisson_ratio": 0.32, "elastically_stable": true, "elastic_constants_GPa": {"C11": 109, "C12": 15.4, "C13": 31.9, "C22": 71.8, "C23": 31.8, "C33": 59.8, "C44": 13.3, "C55": 24.4, "C66": 9.9}, "density_g_per_cm3": 5.79, "hydrostatic_bulk_modulus_GPa": 43.1, "bulk_modulus_bounds_GPa": [43.1, 44.3], "shear_modulus_bounds_GPa": [16.1, 20.3], "universal_anisotropy_index": 1.3, "bulk_over_shear_modulus": 2.4, "young_moduli_along_x_y_z_GPa": [92.1, 54.9, 39.8], "linear_compressibilities_along_x_y_z_per_TPa": [5.21, 8.68, 9.33], "longitudinal_sound_speed_km_per_s": 3.43, "transverse_sound_speed_km_per_s": 1.77, "mean_sound_speed_km_per_s": 1.99, "debye_temperature_K": 217, "minimum_lattice_thermal_conductivity_W_per_m_K": 0.52}, "measured": ["Measured: density 5.69 g/cm³ (directly measured, not X-ray density).", "Measured: density 5.84 g/cm³ (single crystal, X-ray density, X-ray diffraction)."], "ground_state": {"method": "r²SCAN", "program": "dft", "energy_above_hull_meV_per_atom": 0, "magnetic_order": "none"}, "run_times": {"this_property": ["r²SCAN relaxation in a fixed cell for the elastic constants, 7 runs (24 atoms, 36 k-points): from 12 s (3 steps) to 20 s (5 steps) on 16 vCPUs (AMD EPYC), summing to 1.9 min."]}}